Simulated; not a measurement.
{"formula": "Cs2AgBr2F2", "space_group": "Cmce", "property": "band gap", "method": {"name": "HSE06, without phonons or spin–orbit coupling", "program": "dft", "known_error": "We have no test on such magnets, and in our tests on 44 magnetic insulators of 3d metals HSE06 missed the measured gap by 0.7 eV on average."}, "notes": ["Whether the gap is direct is judged in the zone of the magnetic cell, which is twice as large as the crystal's primitive cell and folds its bands.", "The remaining notes are on the crystal's structure and ground state.", "r²SCAN+rVV10 can choose the wrong magnetic order, or give one to a crystal that really has none."], "caution": "The crystal's structure or ground state is in some doubt; see the notes after the results.", "structure": {"cell": {"a": 16.226, "b": 6.972, "c": 6.972}, "sites": [["Cs", "8d", 0.3839, 0, 0], ["Ag", "4a", 0, 0, 0], ["Br", "8d", 0.1604, 0, 0], ["F", "8f", 0, 0.2142, 0.214]], "relaxed_in": "r²SCAN+rVV10", "starting_structure": "a calculated one, made by putting other elements into a structure from the Materials Project or the Crystallography Open Database and relaxing it with the learned potential PET-OMat"}, "values": {"band_gap_eV": 1.83, "gap_type": "indirect", "least_direct_gap_eV": 1.89, "sizes_of_the_largest_moments_within_atomic_spheres_μB": {"Ag": 0.46, "Br": 0.12, "F": 0.11}}, "ground_state": {"method": "r²SCAN+rVV10", "program": "dft", "energy_above_hull_meV_per_atom": 24, "band_gap_eV": 0.75, "magnetic_order": "antiferromagnetic", "kind_of_order_is_decided_in_this_method": false}, "notes_on_the_results": {"notes": ["The remaining notes are on the crystal's structure and ground state.", "The magnetic order is undecided, since the lowest states are too close to rank with confidence.", "The gap depends on the order: in r²SCAN+rVV10 and on the same k-points, another state, with a net moment of 1.0 μB per formula unit, has a gap that is 0.06 eV narrower."]}, "run_times": {"this_property": ["HSE06 single point with band energies (28 atoms, 12 k-points, bands at 8 k-points, spin-polarised): 86 s on 32 vCPUs (Intel Xeon)."]}}